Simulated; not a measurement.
{"formula": "Ca3AsN", "space_group": "Pnma", "property": "point defect", "of": {"defect": "As vacancy"}, "method": {"name": "DD-RSH-CAM supercell at one k-point, with the atoms held where r²SCAN left them after a search in PBEsol, and corrected for its size", "program": "VASP 6.6.1, with our DFT code for the band gap and the permittivities, and pydefect 0.10.1 for the correction", "known_error": "Seven anion vacancies' levels were 0.2 eV from measured ones on average."}, "notes": ["Charges from +3 to +1 were calculated, in a supercell of 60 atoms whose images lie 9.5 Å apart. There, at one mean-value k-point, away from Γ, VASP relaxed six defect structures with PBEsol, and then, with r²SCAN, the best at each charge that the defect held. A relaxation stops, often at its first step in the second functional, once it is predicted to gain under 4 meV more in the first or 8 meV in the second, and that gain is counted. One that runs out of steps may have up to 50 meV left. The size correction (after Kumagai and Oba) uses a static permittivity of 23 to 26 by axis.", "A shallow level's depth isn't the hybrid's own, since the model takes its mass and permittivity from the study in r²SCAN.", "The remaining notes are on the crystal's structure and ground state.", "The gap in r²SCAN is typically 20 to 30% too narrow, by our tests."], "caution": "Some of these results are doubtful; see the notes after them.", "values": {"host_band_gap_eV": 1.92, "stable_charges": [3, 2, 1, 0], "further_charges_may_be_stable": true, "transition_levels": [{"charges": "+3/+2", "above_valence_band_eV": 0.11, "below_conduction_band_eV": 1.81}, {"charges": "+2/+1", "above_valence_band_eV": 0.61, "below_conduction_band_eV": 1.31}, {"charges": "+1/0", "above_valence_band_eV": 1.92, "below_conduction_band_eV": 0.0, "kind": "shallow donor"}]}, "structure": {"cell": {"a": 6.699, "b": 9.502, "c": 6.701}, "sites": [["Ca", "4c", 0.0062, 0.25, 0.0396], ["Ca", "8d", 0.2186, 0.0204, 0.7186], ["As", "4c", 0.4834, 0.25, -0.0019], ["N", "4a", 0, 0, 0]], "relaxed_in": "r²SCAN", "starting_structure": "a measured one from the Crystallography Open Database"}, "ground_state": {"method": "r²SCAN", "program": "our DFT code", "energy_above_hull_meV_per_atom": 0, "magnetic_order": "none"}, "notes_on_the_results": {"notes": ["VASP then ran DD-RSH-CAM on three of the defect's structures and on the perfect cell, with the atoms held. Those are the states that were stable in r²SCAN or might become so, and the hybrid hasn't tested any other charge. The valence-band top is the perfect cell's highest level, moved by r²SCAN's step from its k-point to the true top, and the gap of 1.9 eV is DD-RSH-CAM's by our DFT code. DD-RSH-CAM's share of exact exchange falls from 100% at short range to 14% at long range, which is the inverse of the crystal's electronic permittivity, and is half way between at 0.4 Å.", "As the Fermi level rises through the gap, the defect's charge goes from +3 to +2, then +1, then 0. (+3/+2) lies 0.11 eV above the valence-band top and 1.81 eV below the conduction-band bottom. (+2/+1) lies 0.61 eV above the valence-band top and 1.31 eV below the conduction-band bottom. (+1/0) is shallow: no supercell had that charge, and a hydrogen-like model with a calculated band mass of 0.41 free-electron masses binds it by under 0.01 eV. No negative state was found to be stable in the gap.", "Counting from the valence-band top, the study from r²SCAN's energies, in HSE06's gap of 1.7 eV, has (+2/+1) at 0.49 eV; (+1/0) shallow, under 0.01 eV from the conduction-band bottom by a hydrogen-like model. That puts (+2/+1) 1.21 eV below HSE06's conduction-band bottom.", "At a charge of +3, its 10 nearest Ca (at first 3.06 to 3.61 Å away) move by 0.1 to 0.3 Å outwards. At a charge of +2, with one unpaired electron, its 10 nearest Ca (at first 3.06 to 3.61 Å away) move about 0.15 Å outwards. At a charge of +1, its 10 nearest Ca (at first 3.06 to 3.61 Å away) move about 0.05 Å outwards.", "No run was made at a charge of 0, so a deeper state there isn't ruled out. No run was made at a negative charge, since the search stops where PBEsol shows no level of the defect's own for more electrons, so such a state isn't ruled out. That near the valence-band top, and at so high a charge, (+3/+2) may not lie in the gap at all, given the error of the correction for the cell's size. No search was made for a distortion that traps its electron on the host's atoms, and one so light is taken to stay free."]}, "run_times": {"this_property": ["Our DFT code, r²SCAN DFPT permittivity and Born charges with their ground state (20 atoms, 72 k-points, further k-points of its own for the field's response): 90 s on 16 vCPUs (AMD EPYC).", "Our DFT code, RPA@r²SCAN dielectric matrix at one q-point with its ground state (20 atoms, 2 k-points, 1,780 empty bands, 150 eV screening cutoff): 87 s on 16 vCPUs (Intel Xeon).", "Our DFT code, DD-RSH-CAM single point (20 atoms, 32 k-points): 65 s on 32 vCPUs (AMD EPYC).", "Our DFT code, r²SCAN single point (20 atoms, 24 k-points): 12 s on 4 vCPUs (Intel Xeon).", "Our DFT code, HSE06 single point (20 atoms, 32 k-points): 69 s on 32 vCPUs (Intel Xeon).", "Our DFT code, r²SCAN single point with band energies (20 atoms, 54 k-points, bands at 4 k-points): 23 s on 4 vCPUs (Intel Xeon).", "Our DFT code, r²SCAN DFPT Γ-point phonons, permittivity and Born charges with their ground state (20 atoms, 72 k-points, further k-points of its own for the field's response): 3.4 min on 16 vCPUs (AMD EPYC).", "pydefect, finite-size charge corrections, 12 runs: 2 to 3 s each on 4 vCPUs (AMD EPYC), summing to 28 s.", "Its runs, timed or not, include those on the perfect crystal, and the semilocal search for the defect's structures."]}}